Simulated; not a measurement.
{"title": "Dissociative adsorption, on bare Ti(0001): W(CO)₆ dissociates at its bond to CO", "sort": "dissociative adsorption", "process": "Steps of this sort occur in chemical vapour and atomic layer deposition. These molecules and this surface are one of many combinations that were calculated for comparison, and need not be a working process.", "equation": "W(CO)₆ → W(CO)₅* + CO*", "notation": "A star marks what is bound to the surface. CO is carbonyl.", "surface": "bare Ti(0001)", "molecules": ["W(CO)₆, hexacarbonyltungsten"], "series": [{"series": "on several surfaces: W(CO)₆ dissociates at its bond to CO", "what_changes": "the surface", "here": "bare Ti(0001)"}, {"series": "on bare Ti(0001): WL₆ dissociates at its bond to L", "what_changes": "the ligand L", "here": "CO"}], "method": {"slab": "The slab was cut from the bulk crystal, with 4 atomic layers. The lowest 2 are held at the bulk's places. The cell has r²SCAN+rVV10's own lattice constants. For this record DFT relaxed all but the 32 held atoms of the slab's 64 (Ti₆₄), in a periodic cell of 11.71 by 11.71 Å at 120° (1.19 nm²) that is 27.5 Å high.", "dft": "Plane-wave PAW DFT in our DFT code, with a cutoff of 540 eV (around which the plane waves fade out), a 3×3 mesh of k-points centred on Γ, Gaussian smearing of 0.2 eV and a dipole correction. Each gas is one molecule in a box, at the same cutoff. Structures were converged on r²SCAN+rVV10's own forces, to 0.03 eV/Å unless a doubt says otherwise, by our optimiser, in which a learned potential only chooses the next point. Each energy is then a single point with a search for lower electronic states, magnetic ones included. That search keeps the metal's magnetic order.", "search": "Paths were searched with the potential PET-MAD (PET-MAD-S 1.6, learned from r²SCAN without spin), with D3(BJ) added. From 6 choices of reacting atoms it relaxed 402 poses with the bonds half made, tried to climb from 54 of them to saddles, and drove the bonds from 30 other starts, and found 32 paths, repeats included. The choices were of these sorts: over one Ti atom; with the molecule's W brought to a Ti atom bonded to nine Ti, and its C to a Ti atom bonded to nine Ti; with only the ligand brought to a Ti atom bonded to nine Ti. A second learned potential made 154 further searches for saddles and relaxed 200 poses of the adsorbed gas. 6 of the lowest paths were then tried in DFT. The record gives one that runs downhill from the gas if there is one, and otherwise the lowest, preferring those without side reactions. Each saddle has a negative curvature in DFT, and was followed down on both sides. A lower path, or another reaction altogether, may exist. Any barrier between the gas and the path's start wasn't searched for in DFT.", "zero_point_terms": "They are harmonic, from the vibrations of 14 atoms at and around the reacting bonds, with all the others held. Each is for r²SCAN+rVV10's own states, and needn't suit a method whose value is between others. ", "warnings": "The optimiser's points go through the program's interface for dynamics, which can warn of a trajectory's energy whenever the search jumps to an unrelated structure. A real change of electronic state at a given structure shows against its single point, and is then listed as a doubt."}, "known_errors": ["This sort of step missed our check against measurements. Against 10 barriers from the gas to the dissociation of H₂, CH₄ and NH₃ on elemental metals, derived from experiments, r²SCAN+rVV10 was off by 0.34 eV on average (55% of their mean size), and too low in 9. Of 24 differences over 0.3 eV between those cases, r²SCAN+rVV10 had the right sign in 24, and was off by 0.26 eV (35%) on average. Most of the references are for a rigid face, where ours relaxes. That of H₂ on Ru is on the way in from the gas, where ours is a later saddle. No precursor was checked.", "In 97 random steps of this kind, searched with one potential, a second search with twice the tries found a path more than 0.1 eV lower, or one with no barrier, in 16, where barriers averaged 0.9 eV. Three slower ones hadn't ended, and neither search can find a mechanism that wasn't among its routes.", "On our structures, mostly of non-metals, VASP's single points repeated 133 of r²SCAN+rVV10's barriers to 0.008 eV on average (1% of their mean size), and 159 reaction energies to 0.012 eV (1%). A finer k-mesh moved such values by under 0.01 eV on average (under 1%), and by 0.17 eV at most.", "Energies are electronic ones, extrapolated to no smearing, with no zero-point, thermal or entropy terms and no spin–orbit coupling. They hold for this slab and coverage, and the slab's size wasn't varied for this case."], "doubts": ["Some of these results are doubtful; see the notes after them."], "reacting_bonds": {"site_and_mechanism": "with only the ligand brought to a Ti atom bonded to nine Ti", "bonds_to_break": ["W65–C68"], "pairs_that_the_search_drew_together": ["C68–Ti57"]}, "outcome": "One saddle was found on the path.", "values": [{"quantity": "barrier", "definition": "The energy of the saddle less that of the path's start.", "eV": {"r²SCAN+rVV10": 0.82, "rev-vdW-DF2": 0.71, "RPBE": 0.75}, "agreement": "The slab's 2 methods with dispersion span 0.11 eV, or 13% of r²SCAN+rVV10's value.", "zero_point_term_to_add_eV": {"r²SCAN+rVV10": -0.03}}, {"quantity": "saddle's energy from the gas", "definition": "The energy of the saddle less that of the reactants apart. It's negative where the saddle lies below the gas's level.", "eV": {"r²SCAN+rVV10": -10.59, "rev-vdW-DF2": -10.67, "RPBE": -6.81}, "zero_point_term_to_add_eV": {"r²SCAN+rVV10": -0.12}}, {"quantity": "reverse barrier, with further reactions", "definition": "The energy of the saddle less that of the path's end. It isn't that of the equation as written, since other bonds have changed too (in the path's end, Ti33–C68, Ti34–C68, Ti45–C68, Ti50–C68, Ti57–O69, Ti58–O69, Ti61–C68, Ti62–C68 and 1 more formed, and C68–O69 parted).", "eV": {"r²SCAN+rVV10": 4.64, "rev-vdW-DF2": 4.22, "RPBE": 3.86}, "agreement": "The slab's 2 methods with dispersion span 0.42 eV, or 9% of r²SCAN+rVV10's value.", "zero_point_term_to_add_eV": {"r²SCAN+rVV10": 0.0}}, {"quantity": "adsorption energy", "definition": "The energy of the path's start less that of the reactants apart. It's negative where the gas binds, before it reacts. Only places near the reacting sites were searched.", "eV": {"r²SCAN+rVV10": -11.41, "rev-vdW-DF2": -11.38, "RPBE": -7.56}, "zero_point_term_to_add_eV": {"r²SCAN+rVV10": -0.09}}, {"quantity": "reaction energy, with further reactions", "definition": "The energy of the path's end less that of the reactants apart. It's negative where the step releases energy. The product is the minimum in which this path ends, and may not be the lowest. It isn't that of the equation as written, since other bonds have changed too (in the path's end, Ti33–C68, Ti34–C68, Ti45–C68, Ti50–C68, Ti57–O69, Ti58–O69, Ti61–C68, Ti62–C68 and 1 more formed, and C68–O69 parted).", "eV": {"r²SCAN+rVV10": -15.22, "rev-vdW-DF2": -14.89, "RPBE": -10.67}, "zero_point_term_to_add_eV": {"r²SCAN+rVV10": -0.12}}, {"quantity": "reaction energy to the lowest product found", "definition": "The same equation's energy, to the lowest product of a separate search over sites and conformers, which a learned potential proposed and DFT relaxed. No path to that product was calculated. This case's series take this value. Its route or site, before it relaxed: with the molecule's W brought to a Ti atom bonded to nine Ti, and its C to a Ti atom bonded to nine Ti. In it C66 is bonded to O67, Ti57, Ti53 and Ti58.", "eV": {"r²SCAN+rVV10": -13.3, "rev-vdW-DF2": -13.27, "RPBE": -9.01}}], "rate_constants": {"about": "log₁₀ of rates in s⁻¹ over one saddle at one site, by harmonic transition-state theory. Each takes its method's energies, and r²SCAN+rVV10's quantum vibrations of the atoms that the zero-point terms cover, with those under 50 cm⁻¹ raised to that. The spread is that of the methods with dispersion. It isn't the whole error, since tunnelling, other paths, anharmonic motion and the other atoms' entropy are left out. None is given where a barrier is too low for the theory, or from a molecule that the method binds by under 3kT. They haven't been checked against measurements, and aren't rates of growth or etching.", "tables": [{"of": "From the path's start over the saddle. The molecule can desorb instead, so this doesn't rank gases by how readily they react. ", "rates": [{"celsius": 100, "log10_per_second": {"r²SCAN+rVV10": 1.9, "rev-vdW-DF2": 3.5, "RPBE": 2.9}, "spread_in_decades": 1.6}, {"celsius": 200, "log10_per_second": {"r²SCAN+rVV10": 4.2, "rev-vdW-DF2": 5.5, "RPBE": 5.0}, "spread_in_decades": 1.3}, {"celsius": 300, "log10_per_second": {"r²SCAN+rVV10": 5.7, "rev-vdW-DF2": 6.8, "RPBE": 6.3}, "spread_in_decades": 1.1}, {"celsius": 400, "log10_per_second": {"r²SCAN+rVV10": 6.8, "rev-vdW-DF2": 7.7, "RPBE": 7.3}, "spread_in_decades": 0.9}]}]}, "notes": ["In the potential, 5 of the 32 paths that were found reached the product with no saddle.", "rev-vdW-DF2's values are less sure, since the program warned of the surface before the step, the path's start, the saddle and the path's end (unconfirmed state).", "In rev-vdW-DF2 the atoms' moments differ much from r²SCAN+rVV10's in the surface before the step, the path's start, the saddle and the path's end.", "In RPBE the atoms' moments differ much from r²SCAN+rVV10's in the surface before the step, the path's start, the saddle and the path's end."], "states": {"about": "All of these are r²SCAN+rVV10's, unless a key names another method. An atom's number is its place in the cell, and a bonded neighbour is any atom within about 1.3 times the sum of the covalent radii, which at a saddle can be a mere contact. Energies count from the surface before the step, with any arriving gas far away. An imaginary wavenumber is from DFT's curvature along a direction that the optimiser's model gave, so its size is a lower limit. Stiff vibrations are the harmonic ones above 1300 cm⁻¹, of the atoms around the reacting bonds alone. Bader's charges are left out where their basins were doubtful, and on a slab with covalent bonds between like atoms, where their signs can mislead. Löwdin's are on another scale, and are too positive by the electrons that their orbitals miss, as their mean shows. Atoms' moments are Hirshfeld's. Where a molecule has no bound empty level, its LUMO is a state of its box. A d band's centre is taken from 10 eV below the Fermi level to 5 eV above. The dipole is the whole cell's, and is positive where its positive end is on top.", "in_order": [{"state": "the surface before the step", "is": "a minimum", "bonded_neighbours_Å": {"Ti57": "9 Ti at 2.77 to 2.93"}, "loewdin_charges_e": {"Ti57": 0.2, "mean of all atoms": 0.18}, "moments_muB": {"cell": 0.58, "Ti57": -1.5}, "work_function_eV": 4.06, "d_band_centres_from_the_fermi_level_eV": {"Ti57": 1.01}, "cell's_moment_by_method_muB": {"r²SCAN+rVV10": 0.6, "rev-vdW-DF2": 13.9, "RPBE": 1.9}, "dipole_e_Å": 0.01}, {"state": "the arriving gas", "is": "a molecule of WC₆O₆", "lengths_Å": {"W65–C68": 2.05}, "stiff_vibrations_per_cm": [2039, 2039, 2040, 2065, 2066, 2168], "bonded_neighbours_Å": {"W65": "C76 2.05, C68 2.05, C72 2.05, C70 2.05, C74 2.05, C66 2.05", "C68": "O69 1.14, W65 2.05"}, "bader_charges_e": {"W65": 1.63, "C68": 0.9}, "loewdin_charges_e": {"W65": 0.31, "C68": 0.25, "mean of all atoms": 0.07}, "homo_lumo_gap_eV": {"r²SCAN+rVV10": 3.86}}, {"state": "the path's start", "is": "a minimum", "energy_eV": -11.41, "lengths_Å": {"W65–C68": 2.37, "C68–Ti57": 2.13}, "stiff_vibrations_per_cm": [2004, 2053], "bonded_neighbours_Å": {"Ti57": "C76 2.08, C68 2.13, O69 2.18, 9 Ti at 2.66 to 3.21, W65 2.71", "W65": "C70 1.98, C66 2.04, C74 2.14, C76 2.14, C72 2.37, C68 2.37, Ti57 2.71, Ti60 2.71, Ti56 3.03, Ti61 3.13", "C68": "O69 1.40, Ti61 2.04, Ti57 2.13, Ti62 2.20, W65 2.37"}, "loewdin_charges_e": {"Ti57": 0.41, "W65": 0.65, "C68": -0.49, "mean of all atoms": 0.14}, "moments_muB": {"cell": 11.74, "Ti57": -0.07, "W65": 0.01, "C68": 0.02}, "work_function_eV": 4.83, "dipole_e_Å": -0.47, "other_bonds_since_the_reactants": "Ti51–O75, Ti52–O77, Ti53–C76, Ti53–O77, Ti55–C74, Ti55–O75, Ti56–W65, Ti56–C74 and 19 more formed"}, {"state": "the saddle", "is": "a saddle", "energy_eV": -10.59, "lengths_Å": {"W65–C68": 3.52, "C68–Ti57": 2.18}, "imaginary_wavenumber_per_cm": 70, "stiff_vibrations_per_cm": [1996, 2040], "bonded_neighbours_Å": {"Ti57": "C76 2.07, C68 2.18, O69 2.07, W65 2.65, 9 Ti at 2.72 to 3.28", "W65": "C70 1.99, C66 2.07, C76 2.13, C74 2.13, C72 2.29, Ti57 2.65, Ti60 2.74, Ti56 2.94, Ti61 3.29", "C68": "O69 1.41, Ti61 1.96, Ti62 2.05, Ti57 2.18"}, "loewdin_charges_e": {"Ti57": 0.53, "W65": 0.58, "C68": -0.52, "mean of all atoms": 0.14}, "moments_muB": {"cell": 11.3, "Ti57": -0.01, "W65": -0.07, "C68": -0.01}, "work_function_eV": 4.72, "dipole_e_Å": -0.39, "other_bonds_since_the_reactants": "Ti51–O75, Ti52–O77, Ti53–C76, Ti53–O77, Ti55–C74, Ti55–O75, Ti56–W65, Ti56–C74 and 18 more formed, and Ti61–Ti62 parted"}, {"state": "the path's end", "is": "a minimum", "energy_eV": -15.22, "lengths_Å": {"W65–C68": 4.85, "C68–Ti57": 3.62}, "stiff_vibrations_per_cm": [1330, 2036], "bonded_neighbours_Å": {"Ti57": "O69 2.01, C76 2.09, C66 2.49, W65 2.60, 9 Ti at 2.69 to 3.39", "W65": "C66 1.94, C70 2.04, C72 2.15, C76 2.22, C74 2.22, Ti57 2.60, Ti60 2.70, Ti56 2.99, Ti61 3.04", "C68": "Ti50 2.04, Ti45 2.08, Ti33 2.08, Ti62 2.09, Ti34 2.12, Ti61 2.17"}, "loewdin_charges_e": {"Ti57": 0.54, "W65": 0.69, "C68": -0.98, "mean of all atoms": 0.14}, "moments_muB": {"cell": 12.16, "Ti57": -0.06, "W65": -0.03, "C68": -0.01}, "work_function_eV": 4.67, "dipole_e_Å": -0.36, "other_bonds_since_the_reactants": "Ti33–C68, Ti34–C68, Ti45–C68, Ti50–C68, Ti51–O75, Ti52–O77, Ti53–C76, Ti53–O77 and 27 more formed, and C68–O69 parted"}]}, "structures": {"about": "Positions in Å of the reacting groups and the atoms that hold them, with the vacuum along +z. The slab is periodic in its plane, so two bonded atoms may be printed a cell apart. The minima and saddles are r²SCAN+rVV10's.", "the path's start": "Ti33 11.58 1.62 10.80; Ti34 10.20 4.32 10.80; Ti45 8.83 1.71 10.65; Ti50 11.69 3.31 12.88; Ti51 4.59 -4.22 13.14; Ti52 3.03 -1.52 13.14; Ti53 4.31 0.91 12.97; Ti55 7.34 -4.32 12.97; Ti56 5.79 -1.73 12.91; Ti57 7.02 0.83 12.81; Ti58 5.93 3.41 13.10; Ti59 10.30 -4.18 13.10; Ti60 8.62 -1.95 12.80; Ti61 10.00 0.70 13.31; Ti62 8.85 3.31 13.05; Ti64 11.68 -1.60 13.06; W65 7.71 -0.62 14.98; C66 8.82 0.01 16.58; O67 9.42 0.36 17.48; C68 8.40 1.53 14.26; O69 7.38 2.49 14.17; C70 6.47 -1.34 16.35; O71 5.72 -1.78 17.10; C72 9.92 -1.10 14.26; O73 10.23 -2.46 14.17; C74 7.25 -2.57 14.23; O75 6.05 -3.34 14.28; C76 5.79 -0.04 14.23; O77 4.52 -0.69 14.29", "the saddle": "Ti33 11.57 1.65 10.73; Ti34 10.39 4.33 10.67; Ti45 8.82 1.65 10.74; Ti50 11.32 3.11 13.03; Ti51 4.57 -4.20 13.04; Ti52 3.02 -1.48 13.08; Ti53 4.53 0.87 12.96; Ti55 7.28 -4.48 12.87; Ti56 5.84 -1.78 12.97; Ti57 7.24 0.85 13.20; Ti58 5.98 3.42 13.06; Ti59 10.26 -4.30 13.06; Ti60 8.60 -2.07 12.79; Ti61 10.04 0.49 13.29; Ti62 8.71 3.72 12.60; Ti64 11.61 -1.71 13.10; W65 7.68 -0.94 15.10; C66 8.37 0.55 16.35; O67 8.72 1.38 17.06; C68 8.96 2.06 13.77; O69 7.72 2.68 14.06; C70 6.41 -1.62 16.47; O71 5.66 -2.08 17.21; C72 9.83 -1.28 14.37; O73 10.19 -2.64 14.17; C74 7.24 -2.81 14.18; O75 6.02 -3.51 14.25; C76 5.85 -0.15 14.37; O77 4.54 -0.69 14.31", "the path's end": "Ti33 11.64 1.64 10.75; Ti34 10.25 4.22 10.87; Ti45 8.76 1.70 10.75; Ti50 11.74 3.20 13.15; Ti51 4.60 -4.16 13.11; Ti52 3.03 -1.54 13.13; Ti53 4.37 0.89 13.06; Ti55 7.31 -4.34 12.88; Ti56 5.90 -1.66 12.94; Ti57 7.06 1.03 13.13; Ti58 5.83 3.54 12.89; Ti59 10.23 -4.21 13.05; Ti60 8.65 -1.94 12.69; Ti61 10.04 0.65 13.25; Ti62 8.77 3.35 13.24; Ti64 11.63 -1.62 13.07; W65 7.88 -0.65 14.94; C66 8.71 1.09 15.00; O67 9.54 2.06 14.85; C68 10.21 2.44 12.03; O69 7.10 2.83 14.02; C70 7.10 -1.34 16.69; O71 6.64 -1.75 17.66; C72 9.87 -1.23 14.38; O73 10.21 -2.57 14.13; C74 7.30 -2.66 14.18; O75 6.06 -3.34 14.25; C76 5.81 -0.09 14.37; O77 4.56 -0.74 14.32"}, "notes_on_the_results": {"doubts": ["This slab's lowest state is magnetic in r²SCAN+rVV10, and more weakly so in RPBE, which wasn't checked against a measurement.", "The program warned of the lowest product in rev-vdW-DF2 (unconfirmed state).", "By the path's end, Ti33–C68, Ti34–C68, Ti45–C68, Ti50–C68, Ti57–O69, Ti58–O69, Ti61–C68, Ti62–C68 and 1 more formed, and C68–O69 parted too. The equation doesn't show that, and the energies include it.", "An adsorbate that quenches this slab's large moments in r²SCAN+rVV10 pays for that, so it may bind too weakly there."]}, "run_times": ["search for the step's paths with the learned potential PET-MAD and D3(BJ), 2 runs (77 atoms): 2,087 to 4,311 s each on 16 vCPUs (AMD EPYC).", "first guesses at the step's saddles with the learned potential PET-MAD and D3(BJ), 2 runs (77 atoms): 362 to 381 s each on 16 vCPUs (AMD EPYC).", "searches for saddles and their ends with a learned potential, and not DFT, 6 runs (77 atoms): 29 to 1,084 s each on one shared H100.", "turning groups about their bonds, with no energies, 2 runs: 2 to 3 s each on 4 vCPUs (Intel Xeon).", "relaxations with a learned potential, and not DFT, 3 runs (77 atoms): 54 to 80 s each on one shared H100.", "checks of the proposed structures with the learned potential PET-MAD and D3(BJ), 3 runs (77 atoms): 13 to 293 s each on 8 vCPUs (AMD EPYC, Intel Xeon).", "r²SCAN+rVV10 relaxation in our DFT code, with the learned potential PET-MAD choosing the steps, 8 runs (64 to 77 atoms): 517 to 2,012 s each on 32 vCPUs (AMD EPYC, Intel Xeon).", "r²SCAN+rVV10 single point in our DFT code, with a search for lower electronic states, 11 runs (64 to 77 atoms): 372 to 837 s each on 32 vCPUs (AMD EPYC, Intel Xeon).", "r²SCAN+rVV10 relaxation of a molecule in our DFT code, with the learned potential PET-MAD choosing the steps, 2 runs (13 atoms): 105 to 215 s each on 8 vCPUs (AMD EPYC).", "r²SCAN+rVV10 single point of a molecule in our DFT code, with a search for lower electronic states (13 atoms): 50 s on 8 vCPUs (AMD EPYC).", "r²SCAN+rVV10 search for saddles and their ends in our DFT code, with the learned potential PET-MAD choosing the steps, 2 runs (77 atoms): 25,294 to 54,786 s each on 32 vCPUs (Intel Xeon).", "search for the lowest product with the learned potential PET-MAD and D3(BJ) (77 atoms): 248 s on 16 vCPUs (AMD EPYC).", "rev-vdW-DF2 single point of a molecule in our DFT code, with a search for lower electronic states (13 atoms): 41 s on 8 vCPUs (AMD EPYC).", "RPBE single point of a molecule in our DFT code, with a search for lower electronic states (13 atoms): 24 s on 8 vCPUs (AMD EPYC).", "rev-vdW-DF2 single point in our DFT code, with a search for lower electronic states, 3 runs (64 to 77 atoms): 736 to 1,171 s each on 32 vCPUs (AMD EPYC, Intel Xeon).", "RPBE single point in our DFT code, with a search for lower electronic states, 3 runs (64 to 77 atoms): 259 to 424 s each on 32 vCPUs (AMD EPYC, Intel Xeon).", "r²SCAN+rVV10 force constants by finite differences in our DFT code, 7 runs (64 to 77 atoms): 1,025 to 10,519 s each on 32 vCPUs (AMD EPYC, Intel Xeon, Intel Xeon Platinum 8488C).", "r²SCAN+rVV10 force constants by finite differences in our DFT code (13 atoms): 570 s on 8 vCPUs (AMD EPYC).", "rev-vdW-DF2 single points on 3 structures in our DFT code, with a search for lower electronic states (77 atoms): 2,509 s on 32 vCPUs (AMD EPYC).", "RPBE single points on 3 structures in our DFT code, with a search for lower electronic states (77 atoms): 1,562 s on 32 vCPUs (Intel Xeon)."]}